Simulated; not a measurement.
{"formula": "HfCo2", "space_group": "Fd-3m", "property": "plasma frequency and Fermi velocity", "method": {"name": "r²SCAN", "program": "The DFT code and BoltzTraP2 26.3.1", "known_error": "In our tests on 28 metals, its plasma frequencies missed the measured ones by 13% in the median and were mostly too high, most of all in the magnets Fe and FeSn, at 1.7 and 2.6 times the measured."}, "notes": ["BoltzTraP2 interpolated the bands from 104 irreducible k-points. The sums over the Fermi surface are at 300 K, without spin–orbit coupling. The plasma frequency is Drude's, unscreened. All electrons are taken to have one mean free path λ, which isn't calculated. Correlations that make electrons heavier are left out.", "These are the figures of the magnetic order that is given, and can change much with that order.", "The remaining notes are on the crystal's structure and ground state.", "r²SCAN puts the magnetic metals Cr, Fe and Co too low in energy beside many of their compounds, so one that has been made can seem unstable, most of all where that element is among its competing phases.", "r²SCAN can give a metal moments that are too large, or that the real one lacks, and can choose the wrong order."], "caution": "The crystal's structure or ground state is in some doubt; see the notes after the results.", "structure": {"origin_choice": 2, "cell": {"a": 6.89}, "sites": [["Hf", "8a", 0.125, 0.125, 0.125], ["Co", "16d", 0.5, 0.5, 0.5]], "relaxed_in": "r²SCAN", "starting_structure": "a measured one from the Crystallography Open Database"}, "values": {"plasma_frequency_eV": 3.25, "rms_fermi_velocity_1e5_m_per_s": 3.61, "resistivity_times_mean_free_path_1e-16_ohm_m2": 18.1, "spin_polarisation_of_current_percent": 54}, "ground_state": {"method": "r²SCAN", "program": "dft", "energy_above_hull_meV_per_atom": 22, "magnetic_order": "ferromagnetic"}, "notes_on_the_results": {"notes": ["The mean plasma frequency is 2.85 eV for the majority spin and 1.57 eV for the minority spin, which add in squares. In these sums the two spins have 0.23 and 0.19 states per eV and atom, with root-mean-square velocities of 4.26 and 2.60 × 10⁵ m/s. With one relaxation time, the current's spin polarisation is 54%, in favour of the majority spin.", "The remaining notes are on the crystal's structure and ground state.", "Learned potentials relaxed some other structures of this formula and put them higher, and DFT didn't calculate them, so one may still be lower."]}, "run_times": {"this_property": ["r²SCAN single point with band energies, 2 runs (6 atoms, 10×10×10 k-mesh, spin-polarised): 40 s (bands at 45 k-points) and 45 s (bands at 104 k-points) on 4 vCPUs (AMD EPYC).", "r²SCAN single point with band energies (6 atoms, 10×10×10 k-mesh, bands at 320 k-points, spin-polarised): 20 s on 16 vCPUs (AMD EPYC).", "BoltzTraP2, band interpolation and Boltzmann transport, 2 runs (6 atoms, 13 bands): 8 s (45 irreducible k-points) and 8 s (104 irreducible k-points) on 4 vCPUs (AMD EPYC).", "Together these used 12 vCPU-minutes."]}}